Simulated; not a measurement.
{"material": "amorphous Ge₂₉In₁₄Se₄₀Te₁₇", "nominal_atomic_percent": {"Ge": 29.0, "In": 14.0, "Se": 40.0, "Te": 17.0}, "how_its_cells_were_made": "A learned potential (a NEP) cooled 6 melts of about 100 atoms (starting temperature 1200 K) at 0.7 K/ps, under 0.3 GPa, and another, PET-MAD, annealed them. VASP, in r²SCAN+rVV10 without spin, then relaxed each glass's atoms and volume at 0 K. The melts were cooled under a load, which was chosen to bring six trial glasses near their measured densities. So fast a quench leaves more disorder than a real glass has, and the composition may really crystallise or unmix.", "cell": "Number 4 of 6. One cell's values scatter about the glass's.", "atoms_in_the_cell": {"Ge": 29, "In": 14, "Se": 40, "Te": 17}, "structure": {"method": "A learned potential's quench, last relaxed in r²SCAN+rVV10 by our DFT code.", "cubic_cell_side_angstrom": 14.301, "positions_angstrom": {"Ge": [[2.77, 7.54, 6.65], [12.43, 13.21, 8.54], [1.17, 12.54, 6.68], [13.58, 8.74, 3.07], [3.23, 11.41, 12.99], [3.68, 1.22, 5.78], [11.25, 2.29, 6.7], [10.34, 9.67, 10.45], [2.89, 8.54, 2.39], [11.24, 6.61, 8.54], [2.68, 9.23, 4.81], [3.24, 1.92, 11.62], [13.09, 13.7, 0.24], [7.42, 8.21, 2.89], [0.9, 7.77, 13.73], [13.64, 2.38, 13.79], [6.67, 3.77, 13.15], [1.1, 1.58, 7.73], [7.73, 1.12, 6.35], [12.16, 5.45, 13.25], [10.92, 8.06, 0.98], [9.35, 10.05, 8.25], [10.35, 12.09, 13.69], [12.31, 2.53, 8.99], [7.55, 3.39, 5.58], [9.23, 8.04, 11.89], [9.92, 8.65, 5.21], [10.34, 0.86, 1.86], [8.53, 11.49, 1.1]], "In": [[11.04, 5.94, 2.54], [6.34, 1.13, 2.62], [14.04, 5.25, 6.42], [5.31, 3.27, 8.55], [5.49, 5.04, 2.68], [7.01, 10.9, 11.02], [2.86, 1.61, 1.06], [6.05, 9.59, 6.5], [4.72, 7.17, 13.91], [5.93, 0.04, 13.54], [14.1, 1.02, 3.6], [13.35, 9.63, 7.56], [3.13, 8.82, 10.19], [8.66, 3.22, 9.44]], "Se": [[14.23, 4.54, 12.59], [12.4, 8.6, 9.91], [7.9, 3.4, 3.29], [1.25, 8.04, 8.39], [13.61, 6.38, 2.93], [9.07, 6.49, 4.12], [9.97, 0.41, 5.92], [4.32, 11.11, 10.71], [0.86, 9.55, 1.36], [5.56, 4.37, 6.21], [10.79, 0.21, 13.75], [7.31, 11.32, 8.32], [13.49, 14.02, 6.37], [4.08, 11.0, 5.43], [2.26, 5.33, 5.89], [4.44, 13.82, 1.29], [12.41, 7.29, 6.34], [12.56, 7.86, 13.46], [4.81, 7.74, 7.9], [7.79, 10.07, 4.58], [5.54, 7.22, 4.12], [8.56, 13.54, 2.51], [13.33, 4.69, 8.94], [0.58, 2.77, 1.69], [8.81, 7.9, 7.44], [0.09, 11.7, 8.91], [9.0, 8.86, 14.1], [12.29, 13.64, 2.7], [4.25, 2.79, 3.11], [9.85, 11.88, 11.23], [13.99, 1.04, 9.72], [11.51, 9.82, 2.51], [5.1, 0.53, 11.16], [7.53, 1.82, 0.25], [6.84, 11.89, 13.5], [6.97, 8.31, 11.29], [7.07, 1.14, 8.64], [10.7, 2.23, 10.68], [12.62, 11.45, 13.66], [6.82, 5.76, 0.47]], "Te": [[1.14, 9.96, 12.04], [5.95, 13.95, 5.17], [2.97, 13.96, 8.08], [0.3, 10.41, 4.91], [12.67, 3.3, 4.74], [11.09, 3.82, 0.75], [3.5, 6.44, 11.54], [9.62, 4.37, 6.97], [6.73, 5.02, 10.15], [2.17, 13.95, 4.1], [4.66, 9.76, 0.84], [11.06, 11.24, 6.72], [10.06, 5.59, 11.59], [2.79, 6.07, 1.56], [3.92, 3.56, 13.53], [1.37, 0.57, 12.82], [2.65, 3.31, 9.46]]}}, "density": {"method": "The volume that VASP's r²SCAN+rVV10 gave after the learned potential's quench.", "known_error": "It was about 4% under the measured density in 32 chalcogenide glasses and films.", "g_per_cm3": 5.13}, "thermal_conductivity": {"method": "Calculated by the harmonic theory of Allen and Feldman, in r²SCAN+rVV10 without spin, by our plane-wave PAW DFT code. That relaxed the cell's atoms again at its volume, to 0.003 eV/Å, and found its force constants by perturbation theory, at 300 eV and Γ. They were interpolated to 4×4×4 wavevectors, with the long-ranged forces of the Born charges. A mode's diffusivity sums its couplings to the others by the heat flux, and we gave that sum's delta function a Gaussian's standard deviation of 0.38 meV, which is four spacings of the lower half of the modes. The modes have Bose–Einstein statistics, and the structure is frozen at every temperature. Anharmonicity, the long free paths of sound waves, any electrons' heat and a film's interfaces are left out.", "known_error": "It usually reads low, and it failed its check on changes. For about 35 chalcogenide glasses and films at room temperature, it gave a median of about 0.75 of the measured value, and 0.6 to 1.15 for eight in ten. Most bulk selenides read about 0.7, as did Ge₂Sb₂Te₅, the best-measured film, while one laboratory's films and two Te-rich glasses mostly read high. It followed the changes among bulk Ge–Ga–Se glasses, but among like tellurides it did worse than assuming none. Other temperatures are unchecked, and many such glasses soften or crystallise below 600 K.", "at_300_k_w_per_m_k": 0.164, "along_x_y_and_z_at_300_k_w_per_m_k": [0.179, 0.137, 0.177], "by_temperature_w_per_m_k": {"100 K": 0.148, "150 K": 0.157, "200 K": 0.161, "250 K": 0.163, "300 K": 0.164, "400 K": 0.165, "500 K": 0.166, "600 K": 0.166}}, "dielectric_response": {"method": "Perturbation theory in r²SCAN+rVV10 by our DFT code, on one shifted k-point, with the ions' part from the harmonic modes at Γ. One soft mode can dominate that part in a cell.", "known_error": "These weren't checked against measurements, and defect levels in a quenched cell's gap can inflate them. In 99 chalcogenide cells the electronic constant was a median 6% above that of a method in VASP, and the static one 9%. In this cell, the program warned that the k-points may be too few for this response.", "electronic_dielectric_constant": 10.3, "static_dielectric_constant": 21.7, "mean_born_charges_e": {"Ge": 2.13, "In": 3.11, "Se": -2.05, "Te": -1.39}}, "run_times": ["r²SCAN+rVV10 relaxation, perturbation theory with a field and Allen–Feldman sums in our DFT code (100 atoms): 1,157 s on 16 vCPUs (AMD EPYC)."]}